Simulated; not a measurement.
{"formula": "Fe5Co", "space_group": "P-3m1", "property": "relaxed structure and formation energy", "method": {"name": "r²SCAN", "program": "dft", "known_error": "On magnetic metals in our tests, it missed measured formation enthalpies by 0.08 eV per atom and volumes by 2% on average. Its competing phases and elements may have used one too. Put on one zero, their energies agreed within 0.13 meV per atom in nine of ten, but about one magnetic run in fifty ended in another state."}, "notes": ["A learned potential took the relaxation's first steps, and DFT finished it. No distortion of lower symmetry was looked for, except any that an order of spins or orbitals brings, so the crystal may be unstable against one.", "The hull is built from a list of measured and predicted phases of these elements, in the same method. Most of those were relaxed by a learned potential and then loosely by DFT, which in a few left the potential's cell as it was.", "In our tests the cohesive energies of 22 transition metals missed by 0.4 eV per atom on average, and a compound carries its elements' errors in proportion.", "The states at the Fermi level are averaged over about 0.1 eV.", "A label such as Fe1 counts that element's sites, in the structure's order.", "The formation energy is relative to ferromagnetic bcc Fe and ferromagnetic fcc Co (lower in r²SCAN than its usual form).", "r²SCAN puts the magnetic metals Cr, Fe and Co too low in energy beside many of their compounds, so one that has been made can seem unstable, most of all where that element is among its competing phases. In our tests, the formation energies of CoSb, Co₂P, Zr₂Co, HfCo₂, FeGe, FeSi and Cr₃Si lay about 0.1 to 0.2 eV per atom above measured ones, but those of Pt's alloys with Cr or Fe (CrPt₃, FePt, FePt₃ and Fe₃Pt) lay about as far below.", "r²SCAN can give a metal moments that are too large, or that the real one lacks, and can choose the wrong order."], "structure": {"cell": {"a": 4.032, "c": 4.921}, "sites": [["Fe", "1a", 0, 0, 0], ["Fe", "2d", "1/3", "2/3", 0.1607], ["Fe", "2d", "1/3", "2/3", 0.6619], ["Co", "1b", 0, 0, 0.5]], "relaxed_in": "r²SCAN", "before_relaxation": {"source": "a calculated one from the Alexandria database", "space_group": "P-3m1", "cell": {"a": 4.025, "c": 4.947}, "sites": [["Fe", "1a", 0, 0, 0], ["Fe", "2d", "1/3", "2/3", 0.164], ["Fe", "2d", "1/3", "2/3", 0.6657], ["Co", "1b", 0, 0, 0.5]]}}, "values": {"formation_energy_eV_per_atom": -0.079, "energy_above_hull_meV_per_atom": 12, "cohesive_energy_eV_per_atom": 4.75, "band_gap_eV": 0.0, "states_at_fermi_level_per_eV_per_atom": 0.64, "unenhanced_sommerfeld_coefficient_mJ_per_K2_per_mol_of_atoms": 1.51, "density_g_per_cm3": 8.11, "volume_Å3_per_atom": 11.54, "magnetic_order": "ferromagnetic", "kind_of_order_is_decided_in_this_method": true, "net_moment_μB_per_formula_unit": 15.03, "dimensions_of_bonding": 3, "is_polar": false, "nearest_neighbours_Å": {"Fe–Fe": 2.45, "Fe–Co": 2.46}, "neighbours": {"Fe1": "12 Fe (6 at 2.46 and 6 at 2.86 Å) and 2 Co at 2.46 Å", "Fe2": "11 Fe (8 at 2.45 to 2.49 and 3 at 2.81 Å) and 3 Co at 2.86 Å", "Fe3": "11 Fe (5 at 2.45 to 2.49 and 6 at 2.82 to 2.86 Å) and 3 Co at 2.46 Å", "Co": "14 Fe (8 at 2.46 and 6 at 2.86 Å)"}, "lowest_mixture_of_other_formulas": [{"formula": "Fe4Co", "space_group": "I4/mmm", "share_of_atoms": 0.833, "formation_energy_eV_per_atom": -0.109, "structure_is_from": "Alexandria"}, {"formula": "Fe", "share_of_atoms": 0.167}], "energy_above_that_mixture_meV_per_atom": 12}, "notes_on_the_results": {"notes": ["Another structure of this formula, one from Alexandria in space group Cmmm, lies 7 meV per atom below the crystal. That structure has a formation energy of −0.086 eV per atom and 11.5 Å³ per atom, and is listed with 6 atoms in its primitive cell. On its own mesh of k-points, that structure's gap is zero in r²SCAN."]}, "run_times": {"relaxation_and_ground_state": ["The learned potential PET-OMat, first guess at the structure, which DFT may not use (6 atoms): 7 s on 4 vCPUs (AMD EPYC).", "r²SCAN single point, 11 runs: from 7 s (6 atoms, 144 k-points, spin-polarised) to 19 s (6 atoms, 1,152 k-points, spin-polarised) on 4 vCPUs (AMD EPYC), summing to 2.4 min.", "r²SCAN single point, 8 runs (spin-polarised): from 10 s (12 atoms, 400 k-points, light settings) to 27 s (24 atoms, 288 k-points, light settings) on 16 vCPUs (AMD EPYC), summing to 1.9 min.", "r²SCAN relaxation, 5 runs (spin-polarised): from 11 s (6 atoms, 800 k-points, 6 steps) to 26 s (12 atoms, 280 k-points, 8 steps) on 16 vCPUs (AMD EPYC), summing to 89 s.", "r²SCAN single point, 4 runs (6 atoms, 800 k-points, spin-polarised, light settings): 19 s to 2.6 min each on 4 vCPUs (AMD EPYC), summing to 5.2 min.", "r²SCAN single point, 2 runs (12 atoms, 400 k-points, spin-polarised, light settings): 71 s to 15 min each on 16 vCPUs (AMD EPYC).", "r²SCAN single point with band energies (6 atoms, 1,152 k-points, bands at 376 k-points, spin-polarised): 14 s on 16 vCPUs (AMD EPYC).", "Together these used 5.7 vCPU-hours."]}}